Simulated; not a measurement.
{"formula": "Ba2ZrS4", "space_group": "I4/mmm", "property": "the gap in a hybrid whose share of exact exchange follows the crystal's screening", "method": {"name": "a dielectric-dependent hybrid, starting from the crystal as relaxed in r²SCAN+rVV10", "program": "dft", "run_in": "DD-r²SCANH with spin–orbit coupling", "in_general": "DD-r²SCANH is r²SCAN with a share 1/ε∞ of exact exchange at every range. Elements beyond Ni bring spin–orbit coupling, except beside some lanthanides. Zero-point motion, narrowing wide gaps by up to 1 eV, is omitted. Allowing for both, over 39 solids (Riemelmoser et al., 2026, Nat. Commun. 17, 8323) its mean error was 0.1 eV for gaps under 4.5 eV and 0.4 above. HSE06 rivals it only below 2 eV. The DFT code gives the permittivity and the levels, and our own scripts find the band edges among them.", "caveats": ["This hybrid has no fitted number, but its authors chose r²SCAN as its base by agreement with measured band gaps, and this crystal may have been among those compared."]}, "values": {"band_gap_by_DD-r²SCANH_in_eV": 1.73, "excess_of_the_least_direct_gap_over_the_band_gap_by_DD-r²SCANH_in_eV": 0.11, "electronic_permittivity_by_r²SCAN": 6.43}, "structure": {"cell": {"a": 4.959, "c": 15.761}, "sites": [["Ba", "4e", 0, 0, 0.3582], ["Zr", "2a", 0, 0, 0], ["S", "4c", 0, 0.5, 0], ["S", "4e", 0, 0, 0.1636]], "relaxed_in": "r²SCAN+rVV10", "starting_structure": "a calculated one from the Materials Project"}, "notes_on_the_results": {"notes": ["The DFT code calculated the crystal as relaxed in r²SCAN+rVV10, with no atom moved, in the dielectric-dependent hybrid DD-r²SCANH, which here is r²SCAN with 15.6% exact exchange at every range.", "That share is the inverse of the electronic permittivity, which by perturbation theory in r²SCAN is 6.43, the mean of the principal values 5.97, 6.65 and 6.65.", "Band gap in DD-r²SCANH, with spin–orbit coupling: 1.73 eV, indirect, from the zone-boundary point k = (0.5, 0.5, 0) to Γ. The least direct gap is 1.84 eV, at Γ. Without the coupling the band gap is the same. Here k is in the reciprocal axes of the conventional cell."]}, "run_times": {"this_calculation": ["r²SCAN DFPT permittivity and Born charges with their ground state (7 atoms, 147 k-points, 1,176-point k-mesh for the density and further k-points of its own for the field's response): 36 s on 16 vCPUs (AMD EPYC).", "r²SCAN-based global hybrid single point (7 atoms, 72 k-points): 19 s on 16 vCPUs (Intel Xeon).", "r²SCAN-based global hybrid single point with band energies (7 atoms, 72 k-points, bands at 2 k-points): 20 s on 16 vCPUs (AMD EPYC).", "r²SCAN+SOC single point with band energies (7 atoms, 75 k-points, with a search for the band edges over many further k-points): 5 s on 16 vCPUs (AMD EPYC).", "r²SCAN-based global hybrid+SOC single point (7 atoms, 72 k-points): 73 s on 16 vCPUs (AMD EPYC).", "Together these used 41 vCPU-minutes."]}}